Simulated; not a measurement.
{"material": "amorphous SiO₂/largely crystalline HfO₂ with an oxide layer of 75% Gd and 25% Dy", "family": "dipole layers between amorphous silica and largely crystalline hafnia", "design": {"dopant": "Dy", "codopant": "Gd", "share": 75}, "added_cations_1e14_per_cm2": {"Dy": 1.81, "Gd": 5.44}, "method": "Learned potentials made this structure. NEP89 quenched the two films, and PET-MAD relaxed them, and then, with every mass set to 25 u, melted the middle of the stack at 5000 K, held it at 3200 K for 4.5 ps, cooled it to 1400 K in 9 ps and then to 100 K, and relaxed it. r²SCAN in VASP at 420 eV (PAW, Γ point, dipole correction) then relaxed it for up to 12 steps, towards 0.12 eV/Å. Atoms tagged 0 stayed where the potentials put them, and those tagged 2 moved as one body. A threshold shift is the vacuum step of a blank, which is the same stack with a layer of HfO₂, less this stack's. The learned potential is poor for open 4f shells, so it melted Y in place of Dy, and only the DFT relaxation tells the two apart. There Dy is trivalent, with its 4f electrons held in the core, so their levels are left out of the gap. The learned potential is poor for open 4f shells, so it melted Y in place of Gd, and only the DFT relaxation tells the two apart. There Gd is trivalent, with its 4f electrons held in the core, so their levels are left out of the gap. Our DFT code has no PAW file of Eu, Gd or Yb with 4f in the core, so VASP calculated these cells. The undoped ones are our DFT code's.", "check_against_measurements": "This method missed its check: for six elements, differences between mean shifts were 0.32 V off, where 0.25 was allowed and predicting no change gives 0.44. That supports a large change's direction, and not its size. The other quantities are unchecked. Measured with Dy alone, in other stacks: about −0.25 V from a 1 nm cap, of which an unknown share reached the interface (Van Elshocht et al., Journal of Vacuum Science and Technology B 27, 209, 2009). Measured with Gd alone, in other stacks: about −0.35 V from a cap of unknown dose, though +0.11 V without the gate's silicon overlayer (Caraveo-Frescas et al., Applied Physics Letters, 2012).", "limits": "There is no silicon channel, gate metal or fixed charge, and the layer was put at the interface by hand. The potentials have no explicit long-range electrostatics. PET-MAD's energies favour large dipoles more than r²SCAN's do, so it probably exaggerates differences between layers. The slab's free faces can set its gap. The melt's height is fixed by an assumed volume for each oxide, which the added thickness mostly repeats.", "note": "This is one small glass. Its step scatters from glass to glass by 0.6 to 1.2 V, depending on the layer, so only the mean of many is a prediction. A state's shares are of its weight inside VASP's PAW spheres, and another division would give other shares.", "caution": "Some of these results are doubtful; see the notes after them.", "zero_of_the_shifts": "The blank only adds HfO₂ to HfO₂, which should shift nothing, yet its vacuum step lies 0.26 ± 0.05 V from that of the stack with no layer, for an unknown cause. So the zero of these shifts is unsure by about that much, and those from the blank were mostly more negative than the measured ones.", "threshold_shift_of_all_cells_V": {"mean": -0.475, "standard_error": 0.069, "cells": 128, "mean_from_the_stack_with_no_layer": -0.21}, "r2SCAN": {"vacuum_step_hafnia_less_silica_eV": -0.346, "slab_gap_eV": 3.673, "highest_filled_state_shares": {"O": 0.95, "Si": 0.0, "Hf": 0.05, "Gd": 0.0, "Dy": 0.0}, "lowest_empty_state_shares": {"O": 0.15, "Si": 0.02, "Hf": 0.03, "Gd": 0.78, "Dy": 0.01}, "threshold_shift_V": -1.344, "largest_force_left_eV_per_angstrom": 0.448, "dopants": {"Dy": {"effective_coordination_number": 5.43, "oxygen_bond_angstrom": 2.266, "share_of_its_oxygens_on_Si": 0.55, "share_of_its_oxygens_on_Hf": 0.45}, "Gd": {"effective_coordination_number": 5.08, "oxygen_bond_angstrom": 2.257, "share_of_its_oxygens_on_Si": 0.5, "share_of_its_oxygens_on_Hf": 0.53}}, "Si_O_Si_bridges": 40, "oxygens_on_one_Si": 16, "O_O_bonds": 0}, "structure_from_the_learned_potentials": {"cell_angstrom": [10.5, 10.5, 29.0], "elements": "O O O O O O O O O Si O O Si Si O Si Si Si O O O O O O O Si O O O O O Si O O O O O O O O O O Si Si Si O Si O O O Si O O O Si Si O O Si Si Si O Si O Si Si O O Si O Si Si O Hf O O O O O O O Hf Hf O O O Hf Hf O Hf O O O Hf Hf O Hf O O O Hf O O O O O O Hf O O O O Hf O O Hf O Hf Hf O O O O Hf O Hf O O O O O Hf O Hf Hf O Hf Hf O Hf O Hf O O Gd O Gd O Gd O O O Gd O Gd O O Dy O Dy O O O Gd", "tags": "10010001001010111010110111011000110111100011001000000010111011111011000022212112122111212112221111111212121121222111112212211211122222122122212211111111111111111111", "positions_angstrom": [[0.433, 3.877, 11.966], [7.977, 2.748, 6.851], [0.426, 9.484, 7.433], [4.338, 8.981, 10.642], [2.584, 2.646, 5.723], [4.185, 0.449, 6.184], [9.515, 9.741, 5.246], [1.563, 5.464, 9.83], [2.039, 4.202, 7.749], [7.746, 1.691, 8.046], [0.786, 1.079, 13.471], [6.371, 1.012, 7.589], [1.862, 1.503, 9.559], [0.568, 9.525, 5.807], [6.307, 2.185, 11.968], [5.262, 4.909, 9.637], [1.443, 7.11, 12.26], [9.56, 9.828, 8.221], [6.86, 9.322, 10.291], [1.297, 8.131, 5.309], [8.636, 6.382, 9.964], [2.302, 3.001, 10.293], [8.597, 4.931, 5.609], [8.616, 8.214, 11.873], [7.425, 2.169, 9.584], [1.64, 4.341, 11.009], [0.085, 3.268, 6.221], [5.421, 8.891, 16.228], [5.453, 5.871, 10.911], [8.351, 9.051, 7.465], [9.152, 0.88, 8.051], [5.559, 10.349, 6.842], [8.434, 2.449, 13.547], [0.322, 7.242, 11.147], [2.138, 6.81, 7.485], [0.321, 1.41, 9.97], [9.646, 9.026, 9.639], [6.368, 0.975, 14.375], [0.932, 7.105, 13.782], [9.245, 4.48, 8.193], [2.243, 1.184, 7.875], [7.773, 6.522, 7.56], [9.399, 7.7, 10.556], [3.225, 9.842, 11.622], [9.147, 3.828, 6.685], [1.614, 5.299, 5.426], [7.2, 1.479, 13.15], [8.038, 7.598, 5.224], [1.598, 0.23, 5.473], [6.657, 4.666, 8.82], [1.607, 3.85, 6.231], [4.051, 5.562, 8.743], [10.165, 6.702, 6.589], [6.602, 9.758, 5.702], [5.982, 2.144, 10.395], [1.216, 6.734, 6.15], [2.179, 3.152, 14.46], [3.779, 10.336, 13.014], [5.426, 9.727, 9.647], [2.69, 1.112, 6.306], [6.559, 7.661, 16.28], [2.541, 8.304, 12.033], [7.36, 9.226, 11.877], [5.184, 0.798, 9.966], [1.316, 1.763, 14.82], [8.066, 5.465, 8.741], [4.98, 3.367, 10.07], [2.532, 0.314, 10.538], [8.619, 6.443, 6.187], [5.19, 9.317, 8.074], [2.451, 5.576, 8.497], [8.099, 9.102, 5.853], [5.498, 3.907, 21.959], [4.028, 7.407, 23.346], [2.732, 2.16, 23.721], [9.376, 5.643, 19.824], [5.174, 9.157, 23.772], [9.65, 7.312, 17.924], [9.351, 2.154, 19.737], [8.027, 3.908, 21.769], [1.686, 2.197, 20.091], [6.614, 5.657, 22.25], [1.364, 2.16, 22.247], [1.696, 0.264, 18.195], [1.939, 3.776, 17.844], [2.286, 5.622, 12.143], [1.365, 9.159, 22.244], [0.356, 5.616, 18.352], [10.426, 2.157, 23.773], [2.995, 0.432, 19.652], [6.858, 5.712, 19.93], [2.733, 9.162, 23.719], [2.731, 5.663, 23.72], [4.028, 0.407, 23.349], [8.266, 3.857, 19.565], [1.739, 7.31, 18.321], [3.019, 3.901, 19.665], [6.844, 2.241, 20.067], [3.267, 5.326, 15.424], [4.938, 2.357, 16.249], [5.557, 9.29, 18.454], [2.778, 7.409, 21.762], [1.644, 9.127, 20.124], [5.173, 5.656, 23.772], [0.067, 2.355, 15.75], [7.982, 5.66, 23.726], [6.992, 3.804, 17.92], [5.619, 2.142, 18.294], [0.248, 3.909, 21.96], [9.426, 9.078, 19.853], [0.249, 7.409, 21.959], [10.426, 9.159, 23.772], [9.279, 7.408, 23.352], [6.861, 0.455, 18.154], [4.418, 4.067, 18.005], [5.599, 5.682, 18.311], [9.606, 0.211, 17.979], [0.431, 9.174, 18.31], [4.027, 3.906, 23.35], [8.028, 0.408, 21.767], [4.346, 7.406, 18.078], [7.984, 2.16, 23.727], [8.029, 7.407, 21.768], [3.301, 3.529, 16.239], [4.19, 2.183, 19.738], [6.615, 2.159, 22.252], [4.176, 9.194, 19.926], [6.877, 9.139, 20.081], [4.165, 5.651, 19.899], [2.778, 0.409, 21.763], [5.5, 0.409, 21.96], [9.28, 0.407, 23.35], [0.249, 0.408, 21.956], [1.363, 5.66, 22.246], [3.101, 7.42, 19.759], [5.174, 2.158, 23.776], [6.616, 9.158, 22.249], [8.322, 0.377, 19.59], [5.502, 7.408, 21.959], [9.278, 3.908, 23.353], [7.983, 9.161, 23.725], [8.315, 7.421, 19.605], [2.775, 3.909, 21.765], [10.425, 5.659, 23.774], [0.391, 2.041, 18.14], [9.362, 5.136, 14.863], [2.632, 7.26, 16.353], [2.496, 1.14, 15.735], [9.83, 7.377, 15.564], [1.584, 5.474, 20.051], [9.626, 4.0, 17.85], [6.956, 7.684, 17.965], [4.542, 0.352, 15.24], [4.368, 0.373, 17.972], [4.702, 7.274, 12.193], [7.956, 0.211, 12.311], [7.816, 7.993, 15.395], [0.962, 4.9, 14.281], [0.878, 5.889, 16.343], [8.616, 3.474, 15.772], [5.956, 6.158, 16.28], [0.92, 8.711, 16.32], [6.202, 8.579, 12.762], [10.026, 1.803, 11.969]]}, "structure_after_r2SCAN": {"cell_angstrom": [10.5, 10.5, 29.0], "elements": "O O O O O O O O O Si O O Si Si O Si Si Si O O O O O O O Si O O O O O Si O O O O O O O O O O Si Si Si O Si O O O Si O O O Si Si O O Si Si Si O Si O Si Si O O Si O Si Si O Hf O O O O O O O Hf Hf O O O Hf Hf O Hf O O O Hf Hf O Hf O O O Hf O O O O O O Hf O O O O Hf O O Hf O Hf Hf O O O O Hf O Hf O O O O O Hf O Hf Hf O Hf Hf O Hf O Hf O O Gd O Gd O Gd O O O Gd O Gd O O Dy O Dy O O O Gd", "tags": "10010001001010111010110111011000110111100011001000000010111011111011000022212112122111212112221111111212121121222111112212211211122222122122212211111111111111111111", "positions_angstrom": [[0.162, 3.782, 11.663], [7.977, 2.748, 6.851], [0.426, 9.484, 7.433], [4.379, 8.819, 10.58], [2.584, 2.646, 5.723], [4.185, 0.449, 6.184], [9.515, 9.741, 5.246], [1.499, 5.385, 9.76], [2.039, 4.202, 7.749], [7.746, 1.691, 8.046], [0.559, 0.94, 13.127], [6.371, 1.012, 7.589], [1.845, 1.368, 9.519], [0.568, 9.525, 5.807], [6.076, 2.139, 11.937], [5.239, 4.845, 9.615], [1.429, 6.914, 12.075], [9.56, 9.828, 8.221], [6.903, 9.189, 10.19], [1.297, 8.131, 5.309], [8.565, 6.387, 9.975], [2.238, 2.862, 10.245], [8.597, 4.931, 5.609], [8.64, 8.207, 11.89], [7.413, 2.119, 9.611], [1.511, 4.196, 10.89], [0.085, 3.268, 6.221], [5.074, 8.636, 15.717], [5.403, 5.692, 10.967], [8.351, 9.051, 7.465], [9.152, 0.88, 8.051], [5.559, 10.349, 6.842], [8.167, 2.384, 13.434], [0.297, 7.174, 11.007], [2.138, 6.81, 7.485], [0.299, 1.212, 9.857], [9.62, 9.019, 9.631], [6.218, 0.646, 14.222], [0.922, 6.985, 13.586], [9.245, 4.48, 8.193], [2.243, 1.184, 7.875], [7.773, 6.522, 7.56], [9.367, 7.691, 10.532], [3.175, 9.601, 11.45], [9.147, 3.828, 6.685], [1.614, 5.299, 5.426], [6.986, 1.359, 13.062], [8.038, 7.598, 5.224], [1.598, 0.23, 5.473], [6.657, 4.666, 8.82], [1.607, 3.85, 6.231], [4.051, 5.562, 8.743], [10.165, 6.702, 6.589], [6.602, 9.758, 5.702], [5.905, 2.074, 10.344], [1.216, 6.734, 6.15], [2.079, 3.061, 13.832], [3.554, 10.111, 12.894], [5.444, 9.619, 9.64], [2.69, 1.112, 6.306], [6.272, 7.474, 15.776], [2.584, 8.021, 11.817], [7.322, 9.146, 11.797], [5.194, 0.681, 9.96], [1.124, 1.806, 14.34], [8.066, 5.465, 8.741], [4.934, 3.268, 9.874], [2.53, 0.11, 10.374], [8.619, 6.443, 6.187], [5.19, 9.317, 8.074], [2.451, 5.576, 8.497], [8.099, 9.102, 5.853], [5.233, 3.733, 21.389], [3.764, 7.233, 22.777], [2.468, 1.986, 23.152], [9.119, 5.505, 19.326], [4.91, 8.983, 23.202], [9.373, 7.177, 17.427], [9.092, 1.998, 19.157], [7.763, 3.734, 21.199], [1.438, 2.036, 19.525], [6.35, 5.483, 21.68], [1.099, 1.986, 21.677], [1.449, 0.07, 17.688], [1.71, 3.703, 17.328], [2.134, 5.374, 12.029], [1.101, 8.985, 21.674], [0.104, 5.5, 17.865], [10.162, 1.983, 23.203], [2.745, 0.266, 19.114], [6.603, 5.542, 19.384], [2.469, 8.988, 23.149], [2.467, 5.489, 23.151], [3.764, 0.233, 22.779], [8.033, 3.71, 19.042], [1.46, 7.185, 17.81], [2.768, 3.738, 19.127], [6.593, 2.093, 19.511], [3.01, 5.216, 14.966], [4.744, 2.275, 15.748], [5.297, 9.103, 17.939], [2.514, 7.235, 21.192], [1.387, 8.956, 19.595], [4.908, 5.482, 23.202], [-0.102, 2.607, 15.141], [7.718, 5.486, 23.156], [6.763, 3.643, 17.383], [5.392, 1.987, 17.775], [-0.017, 3.736, 21.39], [9.147, 8.935, 19.328], [-0.016, 7.235, 21.389], [10.162, 8.985, 23.202], [9.014, 7.234, 22.782], [6.589, 0.276, 17.636], [4.189, 3.891, 17.513], [5.324, 5.514, 17.806], [9.345, 0.053, 17.434], [0.161, 9.021, 17.822], [3.762, 3.732, 22.78], [7.764, 0.235, 21.198], [4.096, 7.218, 17.572], [7.72, 1.987, 23.157], [7.765, 7.234, 21.198], [3.091, 3.406, 15.75], [3.929, 2.002, 19.163], [6.351, 1.985, 21.682], [3.909, 9.033, 19.373], [6.61, 8.954, 19.528], [3.914, 5.483, 19.366], [2.513, 0.235, 21.193], [5.236, 0.235, 21.39], [9.016, 0.233, 22.781], [-0.015, 0.235, 21.386], [1.099, 5.486, 21.676], [2.839, 7.251, 19.217], [4.91, 1.984, 23.207], [6.352, 8.984, 21.679], [8.071, 0.225, 19.035], [5.238, 7.234, 21.389], [9.014, 3.734, 22.784], [7.719, 8.987, 23.155], [8.055, 7.266, 19.076], [2.511, 3.735, 21.196], [10.161, 5.485, 23.204], [0.177, 1.895, 17.548], [9.034, 5.174, 14.393], [2.343, 7.187, 15.802], [2.186, 1.338, 15.489], [9.547, 7.32, 15.052], [1.35, 5.332, 19.522], [9.379, 3.899, 17.365], [6.673, 7.493, 17.438], [4.246, 0.202, 14.973], [4.124, 0.19, 17.399], [4.708, 7.025, 12.379], [7.806, 0.186, 12.139], [7.504, 7.89, 14.904], [0.671, 4.721, 13.985], [0.591, 5.775, 15.908], [8.282, 3.555, 15.376], [5.726, 5.948, 15.72], [0.641, 8.653, 15.851], [6.13, 8.511, 12.619], [9.713, 1.726, 11.684]]}, "notes_on_the_results": {"known_limit": "Where our DFT code holds a lanthanide's 4f shell in the core, it uses pslibrary's PAW files with an added f projector. That projector was set by agreement with VASP, so a repeat in VASP isn't wholly independent. "}, "run_times": ["melt and quench of 2 cells with the learned potential PET-MAD, 64 runs (164 atoms): 1,963 to 4,196 s each on 4 vCPUs (AMD EPYC, Intel Xeon).", "r²SCAN relaxation in VASP, 128 runs (164 atoms): 984 to 3,728 s each on 16 vCPUs (AMD EPYC, Intel Xeon).", "HSE06 single point in VASP, 4 runs (164 atoms): 1,331 to 1,927 s each on 16 vCPUs (AMD EPYC, Intel Xeon)."]}